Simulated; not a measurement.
{"material": "amorphous Zr₆₅Ba₁₉Ti₁₆ oxide", "nominal_atomic_percent": {"Ba": 6.76, "O": 64.41, "Ti": 5.69, "Zr": 23.13}, "how_its_cells_were_made": "The learned potential PET-MAD-S 1.6 cooled 6 melts of about 99 atoms (starting temperature 3800 to 4300 K) at 84 to 95 K/ps, with its pressure corrected to DFT's, to 45% of their starting temperature, and then to 300 K in a few ps. VASP, in r²SCAN+rVV10 without spin, then relaxed each glass's atoms and volume at 0 K. Springs kept the hot anions from pairing. So fast a quench leaves more disorder than a real glass has, and the composition may really crystallise or unmix.", "cell": "Number 3 of 6. One cell's values scatter about the glass's.", "atoms_in_the_cell": {"Ba": 6, "O": 64, "Ti": 6, "Zr": 23}, "structure": {"method": "A learned potential's quench, last relaxed in r²SCAN+rVV10 by our DFT code.", "cubic_cell_side_angstrom": 10.993, "positions_angstrom": {"Ba": [[1.8, 4.67, 7.35], [10.62, 0.03, 7.35], [8.75, 8.98, 0.06], [6.35, 6.72, 1.86], [0.34, 3.41, 10.74], [8.13, 5.89, 5.66]], "O": [[7.86, 10.81, 9.3], [3.84, 7.56, 7.22], [2.17, 6.42, 5.36], [2.05, 0.75, 4.0], [9.07, 2.12, 6.24], [6.34, 9.69, 0.88], [6.77, 4.74, 3.48], [6.91, 1.94, 7.71], [8.87, 7.51, 2.23], [8.15, 10.52, 2.89], [6.14, 3.15, 5.6], [7.01, 7.49, 7.45], [1.25, 0.8, 9.39], [7.42, 2.18, 3.49], [1.33, 8.83, 7.29], [4.07, 6.77, 3.08], [3.1, 0.26, 0.16], [4.28, 5.01, 8.66], [9.89, 2.83, 2.09], [5.74, 8.64, 9.4], [4.4, 10.26, 2.39], [7.25, 8.27, 4.54], [10.66, 6.56, 6.9], [9.31, 8.9, 8.28], [2.68, 5.31, 0.44], [1.29, 6.41, 9.27], [0.49, 8.76, 10.46], [8.63, 2.86, 9.73], [7.6, 1.21, 0.91], [1.52, 2.8, 5.4], [2.7, 0.19, 6.9], [7.66, 4.51, 7.88], [9.05, 6.31, 9.62], [1.91, 9.05, 4.38], [10.53, 0.98, 3.82], [4.76, 4.46, 1.68], [5.15, 0.59, 9.76], [3.46, 8.23, 0.61], [8.02, 4.62, 1.04], [6.01, 3.34, 9.78], [3.79, 2.49, 7.33], [1.6, 7.07, 2.32], [1.02, 1.39, 1.56], [10.9, 6.08, 0.62], [1.87, 10.05, 2.04], [5.05, 1.8, 2.0], [6.06, 0.06, 4.39], [10.55, 3.59, 8.11], [4.48, 8.56, 4.68], [5.44, 5.57, 6.51], [3.27, 9.79, 9.06], [6.06, 5.96, 10.27], [3.08, 2.86, 10.06], [5.26, 9.8, 6.94], [7.69, 10.45, 6.27], [0.89, 4.62, 2.99], [10.28, 7.24, 4.31], [10.08, 0.28, 0.11], [10.54, 9.63, 5.05], [4.25, 1.82, 4.57], [10.45, 9.83, 2.36], [3.94, 4.64, 4.35], [9.37, 4.82, 3.62], [2.72, 2.98, 2.6]], "Ti": [[8.89, 3.09, 7.85], [2.93, 1.66, 5.69], [8.25, 3.8, 2.7], [3.18, 9.36, 7.37], [5.97, 9.5, 5.26], [0.69, 10.4, 3.66]], "Zr": [[5.57, 3.61, 7.49], [3.22, 1.11, 9.04], [7.76, 4.86, 10.06], [7.25, 9.44, 7.97], [10.53, 7.32, 8.7], [2.86, 5.13, 2.54], [7.3, 1.45, 5.61], [0.73, 7.82, 5.61], [3.12, 0.97, 2.15], [9.03, 8.86, 3.72], [9.49, 0.84, 1.95], [1.62, 7.1, 0.14], [10.55, 6.17, 2.56], [6.32, 0.23, 2.3], [7.01, 1.45, 9.96], [5.27, 3.33, 3.52], [3.18, 8.63, 2.84], [4.64, 9.71, 10.79], [4.34, 4.29, 10.63], [0.79, 2.6, 3.42], [5.38, 6.83, 8.37], [0.99, 10.67, 0.13], [4.15, 6.53, 5.24]]}}, "density": {"method": "The volume that VASP's r²SCAN+rVV10 gave after the learned potential's quench.", "known_error": "It was 4% from the measured density (root mean square) in 45 oxide glasses and dense films.", "g_per_cm3": 5.29}, "thermal_conductivity": {"method": "Calculated by the harmonic theory of Allen and Feldman, in r²SCAN+rVV10 without spin, by our plane-wave PAW DFT code. That relaxed the cell's atoms again at its volume, to 0.003 eV/Å, and found its force constants by perturbation theory, at 500 eV and Γ. They were interpolated to 4×4×4 wavevectors, with the long-ranged forces of the Born charges. A mode's diffusivity sums its couplings to the others by the heat flux, and we gave that sum's delta function a Gaussian's standard deviation of 1.1 meV, which is four spacings of the lower half of the modes. The modes have Bose–Einstein statistics, and the structure is frozen at every temperature. Anharmonicity, the long free paths of sound waves, any electrons' heat and a film's interfaces are left out.", "known_error": "It usually reads low, and it failed its check on films. For about 55 bulk oxide glasses at room temperature, it gave a median 0.8 of the measured value, and 0.65 to 1.1 for eight in ten. About a quarter of those were measured as diffusivities, which we multiplied by our own heat capacities. For 19 oxide and nitride films the median was 0.8 too, but that range was 0.5 to 1.6, and it predicted the changes between one laboratory's films no better than assuming none. In–Zn and In–Ga–Zn oxides read 0.45 to 0.75, and no oxide of Hf or Zr could be checked. Other temperatures are nearly unchecked, and the cold values can be much lower still, as Si₃N₄'s was at 100 K.", "at_300_k_w_per_m_k": 0.843, "along_x_y_and_z_at_300_k_w_per_m_k": [0.845, 0.903, 0.78], "by_temperature_w_per_m_k": {"100 K": 0.421, "150 K": 0.586, "200 K": 0.704, "250 K": 0.786, "300 K": 0.843, "400 K": 0.912, "500 K": 0.95, "600 K": 0.973}}, "dielectric_response": {"method": "Perturbation theory in r²SCAN+rVV10 by our DFT code, on a shifted 2×2×2 mesh, with the ions' part from the harmonic modes at Γ. One soft mode can dominate that part in a cell.", "known_error": "These weren't themselves checked against measurements. In 356 oxide cells both constants were a median 2% above those of a method in VASP, whose static constant erred by about 25% against measured oxides. That one was 1.6 to 1.8 times too high for five of nine films with much La or Zr, and only 0.4 to 0.6 of the four highest measured constants, those of Nb₂O₅, SrTa₂O₆, LaLuO₃ and a bismuth borate.", "electronic_dielectric_constant": 4.47, "static_dielectric_constant": 21.4, "mean_born_charges_e": {"Ba": 2.87, "O": -2.52, "Ti": 4.48, "Zr": 5.09}}, "run_times": ["r²SCAN+rVV10 relaxation, perturbation theory with a field and Allen–Feldman sums in our DFT code (99 atoms): 571 s on 16 vCPUs (AMD EPYC)."]}